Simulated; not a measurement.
{"formula": "YCoSn", "space_group": "Pnma", "property": "surface energy and work function", "of": {"face": "(0 0 1)", "termination": "Y, with Sn at 1.39 Å beneath it as cut"}, "method": {"name": "r²SCAN on a slab", "program": "dft", "known_error": "In our r²SCAN tests on four faces of Fe and Ni, work functions were 0.25 to 1.0 eV too low, and Fe's mean surface energy matched measurement; other magnets' are untested."}, "notes": ["The slab was started in the crystal's magnetic order, and no other was tried at the face.", "The surface stress is rough: in our test on one face of a metal, it went from 0.8 to 1.9 N/m with the mesh and the thickness.", "The moments are sizes, for each element's outermost atoms, however deep those lie. Each is within a sphere whose radius is about 0.4 of its atom's shortest bond, so a change in that bond at the face changes the value by that alone.", "The cut isn't flat, but goes round some atoms.", "The cut breaks 17.8 Y–Co (3.14 to 3.69 Å), 17.8 Y–Sn (3.14 to 3.30 Å), 5.9 Co–Sn (2.67 Å) and 5.9 Y–Y (3.73 Å) bonds per nm², for the two new faces together.", "The slab is bare and stoichiometric. A learned potential (PET-OMat) chose its cut and starting positions, from which r²SCAN relaxed it. A reconstruction may have been missed, and no other thickness was tried.", "The values leave out spin–orbit coupling.", "The remaining notes are on the crystal's structure and ground state.", "r²SCAN puts the magnetic metals Cr, Fe and Co too low in energy beside many of their compounds, so one that has been made can seem unstable, most of all where that element is among its competing phases.", "A non-collinear magnetic order, of which none was calculated, may be lower.", "r²SCAN can give a metal moments that are too large, or that the real one lacks, and can choose the wrong order."], "values": {"surface_energy_J_per_m2": 1.56, "work_function_eV": 2.3, "tensile_surface_stress_averaged_over_directions_N_per_m": 0.4, "outer_atoms_move_out_from_slab_middle_A": {"Y": -0.3}, "moment_within_spheres_of_topmost_atoms_μB": {"Co": 1.63}, "their_moment_within_spheres_in_the_crystal_μB": {"Co": 1.64}}, "structure": {"cell": {"a": 7.365, "b": 4.586, "c": 7.486}, "sites": [["Y", "4c", 0.0227, 0.25, 0.2116], ["Co", "4c", 0.3421, 0.25, 0.9329], ["Sn", "4c", 0.2082, 0.25, 0.602]], "relaxed_in": "r²SCAN", "starting_structure": "a calculated one from the Materials Project", "slab": {"atoms": 24, "thickness_A": 15.0, "surface_cell": {"a": 4.59, "b": 7.36, "gamma": 90.0}}}, "ground_state": {"method": "r²SCAN", "program": "dft", "energy_above_hull_meV_per_atom": 66, "magnetic_order": "antiferromagnetic"}, "notes_on_the_results": {"notes": ["Another cut of this face gives 1.55 J/m²."]}, "run_times": {"this_property": ["The learned potential PET-OMat, first guess at the structure, which DFT may not use (12 atoms): 10 s on 4 vCPUs (Intel Xeon).", "The learned potential PET-OMat, screening and relaxations of candidate slabs, 3 runs (at most 96 atoms): from 34 s (1 face) to 3.8 min (14 faces) on 16 vCPUs, summing to 5.2 min.", "r²SCAN relaxation in a fixed cell, 4 runs (24 atoms, spin-polarised, cell with vacuum, 6 steps): from 81 s to 2.0 min (both of those: 40 k-points) on 16 vCPUs (AMD EPYC), summing to 6.9 min.", "r²SCAN single point, 7 runs (spin-polarised): from 54 s (12 atoms, 864 k-points) to 2.7 min (24 atoms, 96 k-points, cell with vacuum) on 16 vCPUs (AMD EPYC), summing to 12 min.", "Together these used 6.4 vCPU-hours.", "These runs were for 4 cuts of its faces together."]}}